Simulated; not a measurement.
{"formula": "BiHfTe", "space_group": "R-3m", "property": "optical response and colour of a metal", "method": {"name": "r²SCAN+rVV10", "program": "dft", "known_error": "In our tests on 21 metals, its reflectance near 633 nm missed the measured one by 4 percentage points in the median, but by 19 to 28 in copper, TiN and AuAl₂, and in an earlier test by 38 in VN."}, "notes": ["The spectrum is that of independent particles, without local fields or spin–orbit coupling. The free electrons' damping isn't calculated, but taken as 0.1 eV. The transitions between bands are smeared by 0.1 eV, and their lifetimes, which would smooth peaks and dips, are left out.", "A reflectance is a flat surface's at normal incidence, and the colour is that of its mirror reflection in daylight. They and ε are means over polarisations. The film is free-standing and has that mean ε, and the sunlight is AM1.5G. The sphere is far smaller than the wavelength, and a value for a range is a mean over photon energy.", "Local fields would change ε most for light polarised perpendicular to its layers.", "The lowest plasmon is taken as the first energy at which ε₁ rises through zero with an ε₂ under 2, or under 5 if that zero is sharp. The strongest peak of energy loss can lie far higher. Over 8 eV ε₁ often grazes zero, so the plasmon can be many eV wide, and another zero could have counted. Its energy hasn't been tested against measurement."], "structure": {"cell": {"a": 3.745, "c": 44.026}, "sites": [["Bi", "6c", 0, 0, 0.13], ["Hf", "6c", 0, 0, 0.4137], ["Te", "6c", 0, 0, 0.2943]], "relaxed_in": "r²SCAN+rVV10", "starting_structure": "a calculated one from the Alexandria database"}, "values": {"unscreened_plasma_energy_of_free_electrons_eV": 4.13, "least_unscreened_plasma_energy_over_polarisations_eV": 1.89, "polarisation_of_plasmon_and_onset": "across c", "lowest_plasmon_eV": 17.01, "interband_onset_eV": null, "reflectance_percent": {"450 nm": 47, "550 nm": 49, "633 nm": 55, "650 nm": 55}, "permittivity_at_633_nm": {"ε1": -1.9, "ε2": 15}, "interband_ε2": {"0.5 eV": 12, "0.75 eV": 18, "1 eV": 33, "1.25 eV": 21, "1.5 eV": 15, "2 eV": 14, "3 eV": 7.7, "5 eV": 8.7}, "plasmonic_quality_−ε1/ε2_at_633_nm": 0.13, "colour_CIELAB": {"L*": 76, "a*": 2, "b*": 4, "C*": 5}, "sunlight_absorbed_by_an_opaque_piece_percent": 47, "daylight_through_a_10_nm_film_percent": 35, "width_of_hyperbolic_range_eV": 0.1, "absorption_of_a_small_sphere_in_water_um2_per_um3": {"400 to 700 nm": 22, "700 to 1350 nm": 5.3}, "mean_interband_ε2_from_800_to_2500_nm": 21}, "ground_state": {"method": "r²SCAN+rVV10", "program": "dft", "energy_above_hull_meV_per_atom": 115, "magnetic_order": "none"}, "notes_on_the_results": {"notes": ["The free electrons' plasma energy is 4.13 eV (4.9 across c and 1.9 along c). The plasmon is given for light polarised across c, where the crystal conducts best. That polarisation's ε₁ first rises through zero at 0.81 eV, but with an ε₂ of 26 that is too damped to count as a plasmon. The lowest zero that is sharp, or has little loss, is the plasmon at 17.01 eV.", "Up to 8 eV, the mean ε₂ of the transitions between bands has local peaks of 33 at 1.0 eV and 10 at 4.7 eV. For light polarised across c, the ε₂ of the transitions between bands is already over 1 at 0.3 eV, the lowest energy that is looked at, so no onset is given. A clear window, in which it stays under 1 just above the plasmon, is looked for only where the plasmon lies under 5 eV.", "At 633 nm, by axis, ε is −7.5 + 15i across c and 9.4 + 14i along c. Depending on the polarisation, it reflects 61% across c and 43% along c, a contrast of 18 points.", "Between 0.5 and 5 eV, a small sphere of it in water absorbs with its most prominent peak at 3.16 eV, where its cross-section for each volume is 37 μm² per μm³ and ε is −0.79 + 6.2i for the polarisation that absorbs most. By 5 eV that cross-section has risen further, to 51. The sphere's plasmon needs ε₁ near −3.5 and a small ε₂.", "From 0.54 eV to 0.64 eV the crystal is hyperbolic: ε₁ is negative for one polarisation and positive for another, and in both larger in size than ε₂. The loss matters least at 0.58 eV, where ε is −39 + 26i across c and 15 + 14i along c. Its lower end is set by the positive ε₁, and just beyond it ε is 12 + 12i along c. Its upper end is set by the positive ε₁, and just beyond it ε is 17 + 17i along c."]}, "run_times": {"this_property": ["r²SCAN+rVV10 single point with independent-particle optics (6 atoms, 361 k-points, 117 bands, k·p interpolation between the k-points): 58 s on 4 vCPUs (Intel Xeon)."]}}